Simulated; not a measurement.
{"formula": "Cs2Cu2F7", "space_group": "C2/m", "property": "electric field gradients and quadrupole couplings", "method": {"name": "r²SCAN", "program": "dft", "known_error": "In our tests on 74 crystals, none a known magnet or with a U, 83 quadrupole couplings lay typically 10% from the measured ones, but small ones can be far off, and in four salts with nearly degenerate d orbitals Fe's Mössbauer splittings were mostly 1.6 to 3 times too large."}, "notes": ["The gradients are for atoms at rest. Vzz is the tensor's principal value of largest size. A coupling is the size of eQVzz/h, for the isotope's tabulated quadrupole moment Q (Stone, IAEA, INDC(NDS)-0833, 2021). A site's number counts its element's sites in the structure's order.", "The gradients are those of the magnetic state, whose order, uneven filling of the orbitals or slight distortion can give a site a gradient or an asymmetry that the structure's symmetry forbids. Where it makes a site's atoms differ, the largest is given. An NQR line leaves out the hyperfine field of that order, which would split it.", "The remaining notes are on the crystal's structure and ground state.", "r²SCAN can choose the wrong magnetic order, or give one to a crystal that really has none."], "caution": "The crystal's structure or ground state is in some doubt; see the notes after the results.", "structure": {"cell": {"a": 6.357, "b": 13.409, "c": 4.837, "beta": 114.06}, "sites": [["Cs", "4g", 0, 0.1706, 0], ["Cu", "4i", 0.3252, 0, 0.6646], ["F", "2c", 0, 0, 0.5], ["F", "4i", 0.3547, 0, 0.177], ["F", "8j", 0.184, 0.3662, 0.3376]], "relaxed_in": "r²SCAN", "starting_structure": "a calculated one from the Alexandria database"}, "values": {"sites": {"Cs": {"Vzz_1e21_V_per_m2": -5.43, "asymmetry": 0.44, "isotope": "133Cs", "quadrupole_coupling_size_MHz": 0.45, "highest_NQR_line_MHz": 0.095}, "Cu": {"Vzz_1e21_V_per_m2": -18.6, "asymmetry": 0.34, "Vzz_axis": "along c", "isotope": "63Cu", "quadrupole_coupling_size_MHz": 99.2, "highest_NQR_line_MHz": 50.5}, "F1": {"Vzz_1e21_V_per_m2": 22.3, "asymmetry": 0.19}, "F2": {"Vzz_1e21_V_per_m2": 12.4, "asymmetry": 0.64}, "F3": {"Vzz_1e21_V_per_m2": 16.5, "asymmetry": 0.09}}}, "ground_state": {"method": "r²SCAN", "program": "dft", "energy_above_hull_meV_per_atom": 70, "magnetic_order": "antiferromagnetic", "kind_of_order_is_decided_in_this_method": false}, "notes_on_the_results": {"notes": ["By Löwdin's projections, Cu's d orbitals hold 9.07 electrons, and dxy + dx²−y² − (dxz + dyz)/2 − dz² is −0.73, with z along the axis of Vzz. These counts move charge from anions to cations, so they compare only between sites with like neighbours, and to about 0.03 electron. A positive imbalance makes Vzz more positive, but uneven p orbitals, which aren't counted, often outweigh it.", "The remaining notes are on the crystal's structure and ground state.", "The magnetic order is undecided, since the lowest states are too close to rank with confidence.", "The gap depends on the order: in r²SCAN and on the same k-points, another state, with a net moment of 1.0 μB per formula unit, has a gap that is 0.18 eV narrower.", "Without a U, the gap in r²SCAN of a compound with moments on an open d shell can be several times too narrow."]}, "run_times": {"this_property": ["r²SCAN single point with electric field gradients (22 atoms, 120 k-points, spin-polarised): 47 s on 16 vCPUs (Intel Xeon).", "r²SCAN single point (22 atoms, 120 k-points, spin-polarised): 77 s on 16 vCPUs (Intel Xeon).", "Together these used 33 vCPU-minutes."]}}